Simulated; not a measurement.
{"formula": "CaPd4In2Ga", "space_group": "R-3m", "property": "plasma frequency and Fermi velocity", "method": {"name": "r²SCAN", "program": "The DFT code and BoltzTraP2 26.3.1", "known_error": "In our tests on 28 metals, its plasma frequencies missed the measured ones by 13% in the median and were mostly too high, most of all in the magnets Fe and FeSn, at 1.7 and 2.6 times the measured."}, "notes": ["BoltzTraP2 interpolated the bands from 1030 irreducible k-points. The sums over the Fermi surface are at 300 K, without spin–orbit coupling. The plasma frequency is Drude's, unscreened. All electrons are taken to have one mean free path λ, which isn't calculated. Correlations that make electrons heavier are left out."], "values": {"plasma_frequency_eV": 5.83, "rms_fermi_velocity_1e5_m_per_s": 8.47, "resistivity_times_mean_free_path_1e-16_ohm_m2": 13.1, "lowest_plasma_frequency_eV": 4.63, "highest_plasma_frequency_eV": 6.34, "resistivity_times_mean_free_path_along_best_axis_1e-16_ohm_m2": 11.2, "resistivity_times_mean_free_path_along_worst_axis_1e-16_ohm_m2": 20.3}, "structure": {"cell": {"a": 4.586, "c": 23.756}, "sites": [["Ca", "3a", 0, 0, 0], ["Pd", "6c", 0, 0, 0.1318], ["Pd", "6c", 0, 0, 0.3968], ["In", "6c", 0, 0, 0.2501], ["Ga", "3b", 0, 0, 0.5]], "relaxed_in": "r²SCAN", "starting_structure": "a calculated one from the Alexandria database"}, "ground_state": {"method": "r²SCAN", "program": "dft", "energy_above_hull_meV_per_atom": 75, "magnetic_order": "none"}, "notes_on_the_results": {"notes": ["The plasma frequency is 6.34 eV in the ab plane and 4.63 along c, with a root mean square of 5.83. On their own k-mesh, these sums have 0.33 states per eV and atom at the Fermi level.", "The resistivity times λ is 11.2 × 10⁻¹⁶ Ω m² in the ab plane and 20.3 along c, with a harmonic mean of 13.1."]}, "run_times": {"this_property": ["r²SCAN single point with band energies, 2 runs (8 atoms, 392 k-points): 15 s (bands at 58 k-points) and 25 s (bands at 144 k-points) on 4 vCPUs (AMD EPYC).", "r²SCAN single point with band energies, 5 runs (8 atoms, 392 k-points): from 15 s (bands at 320 k-points) to 19 s (bands at 1,030 k-points) on 16 vCPUs (AMD EPYC), summing to 84 s.", "BoltzTraP2, band interpolation and Boltzmann transport, 4 runs (8 atoms, 5 bands): from 11 s (144 irreducible k-points) to 21 s (1,030 irreducible k-points) on 4 vCPUs (AMD EPYC), summing to 69 s.", "Together these used 30 vCPU-minutes."]}}